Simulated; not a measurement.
{"formula": "HoErGeBr2", "space_group": "P3m1", "property": "one free layer's structure and bands, and the energy to peel it off the crystal", "method": {"name": "r²SCAN+rVV10, with HSE06 for the gap that is marked so", "program": "our DFT code", "known_error": "In our tests its exfoliation energies lay within the wide scatter of measurements for three crystals and 35% under the one measurement for a fourth, the gaps of 11 monolayers were on average a fifth narrower than tunnelling spectra give on a substrate (which itself narrows them), and the ionisation energies of three dichalcogenides were within 0.15 eV of the usual values on a substrate, so that with the narrow gaps their affinities came out 0.4 to 0.6 eV too large, while wide-gap BN's ionisation energy was 1.5 eV too small. Those tests were all without HSE06."}, "notes": ["The layer is polar, so its ionisation energies and affinities are for its lower face and then its upper one, by the heights in its structure.", "The layer's values leave out spin–orbit coupling.", "The shortest contact between the crystal's layers is Br–Br.", "The layer was relaxed with about 14 Å of vacuum between its images, keeping its symmetry, and wasn't tested for distortions or unstable vibrations. Its cell is converged to about 0.3% by its stress, with any steps made between relaxations in fixed cells.", "The space group and the ground state are the bulk crystal's, as are the sizes of the errors in the later notes, though their warnings about the method hold for the layer too.", "The remaining notes are on the crystal's structure and ground state.", "Ho and Er are calculated as trivalent, with their 4f electrons held in the core, so those moments and levels are left out. Their PAW files are pslibrary's, regenerated with an added f projector that was set by agreement with VASP."], "caution": "Some of these results are doubtful; see the notes after them.", "values": {"exfoliation_energy_meV_per_Å2": 13.4, "exfoliation_energy_meV_per_atom": 38, "layer_band_gap_eV": 0.34, "layer_gap_is_direct": false, "layer_least_direct_gap_eV": 0.76, "layer_valence_top_at": "Γ", "layer_conduction_bottom_at": "M", "layer_band_gap_hse06_eV": 0.53, "layer_ionisation_energy_eV": [4.6, 4.57], "layer_electron_affinity_eV": [4.26, 4.23], "layer_step_in_vacuum_level_eV": 0.03, "layer_magnetic_order_without_4f_moments": "none", "layer_thickness_between_outermost_nuclei_Å": 6.62, "layer_strain_when_freed_percent": 0.0, "layer_spacing_in_the_crystal_Å": 9.74, "shortest_contact_between_layers_Å": 3.92}, "structure": {"free_layer": {"layer_group_in_its_standard_setting": "p3m1", "cell": {"a": 4.072, "b": 4.072, "gamma": 120.0}, "columns": ["element", "x", "y", "height_Å"], "atoms": [["Ho", 0.3333, 0.6667, -1.559], ["Er", 0.0, 0.0, 1.572], ["Ge", 0.6667, 0.3333, 0.014], ["Br", 0.0, 0.0, -3.309], ["Br", 0.3333, 0.6667, 3.309]], "relaxed_in": "r²SCAN+rVV10"}, "bulk_crystal": {"cell": {"a": 4.072, "c": 9.742}, "sites": [["Ho", "1a", 0, 0, 0], ["Er", "1b", "1/3", "2/3", 0.3214], ["Ge", "1c", "2/3", "1/3", 0.1614], ["Br", "1a", 0, 0, 0.4992], ["Br", "1b", "1/3", "2/3", 0.8208]], "relaxed_in": "r²SCAN+rVV10", "starting_structure": "a calculated one from the Open Quantum Materials Database"}}, "ground_state": {"method": "r²SCAN+rVV10", "program": "our DFT code", "energy_above_hull_meV_per_atom": 0, "magnetic_order_without_4f_moments": "none"}, "notes_on_the_results": {"notes": ["Where the edges lie is less sure than the gap, since other valleys may come close.", "In HSE06, by our DFT code, at the same positions and without spin–orbit coupling or a dipole correction, the layer's gap is 0.53 eV, indirect by 0.48 eV. The crystal's gap in HSE06 is 0.42 eV.", "The band edges leave out the 4f levels of Ho and Er, which may really lie in the gap and set the ionisation energy or the affinity.", "The remaining notes are on the crystal's structure and ground state.", "In r²SCAN+rVV10, a gap as narrow as this crystal's is often half the real one, or less."]}, "run_times": {"this_property": ["Our DFT code, r²SCAN+rVV10 single point, 6 runs (5 atoms): from 9 s to 33 s (both of those: 256 k-points) on 4 vCPUs (Intel Xeon), summing to 1.7 min.", "Our DFT code, r²SCAN+rVV10 relaxation in a fixed cell, 2 runs (5 atoms, 64 k-points, cell with vacuum): 14 s (5 steps) and 16 s (4 steps) on 4 vCPUs (Intel Xeon).", "Our DFT code, r²SCAN+rVV10 single point with band energies, 2 runs (5 atoms, 64 k-points, cell with vacuum): 14 s (bands at 33 k-points) and 17 s (bands at 71 k-points) on 4 vCPUs (Intel Xeon).", "Our DFT code, HSE06 single point with band energies, 3 runs (5 atoms): from 2.0 min (98 k-points, bands at 1 k-point, cell with vacuum) to 2.7 min (144 k-points, bands at 6 k-points) on 16 vCPUs (Intel Xeon), summing to 7.2 min.", "Together these used 2.1 vCPU-hours."]}}